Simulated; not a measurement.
{"formula": "Mo2N", "space_group": "Pbcn", "property": "optical response and colour of a metal", "method": {"name": "r²SCAN", "program": "dft", "known_error": "In our tests on 21 metals, its reflectance near 633 nm missed the measured one by 4 percentage points in the median, but by 19 to 28 in copper, TiN and AuAl₂, and in an earlier test by 38 in VN."}, "notes": ["The spectrum is that of independent particles, without local fields or spin–orbit coupling. The free electrons' damping isn't calculated, but taken as 0.1 eV. The transitions between bands are smeared by 0.1 eV, and their lifetimes, which would smooth peaks and dips, are left out.", "A reflectance is a flat surface's at normal incidence, and the colour is that of its mirror reflection in daylight. They and ε are means over polarisations. The film is free-standing and has that mean ε, and the sunlight is AM1.5G. The sphere is far smaller than the wavelength, and a value for a range is a mean over photon energy.", "The lowest plasmon is taken as the first energy at which ε₁ rises through zero with an ε₂ under 2, or under 5 if that zero is sharp. The strongest peak of energy loss can lie far higher. Over 8 eV ε₁ often grazes zero, so the plasmon can be many eV wide, and another zero could have counted. Its energy hasn't been tested against measurement."], "caution": "The crystal's structure or ground state is in some doubt; see the notes after the results.", "structure": {"cell": {"a": 4.871, "b": 5.965, "c": 5.027}, "sites": [["Mo", "8d", 0.2459, 0.1358, 0.0951], ["N", "4c", 0, 0.3819, 0.25]], "relaxed_in": "r²SCAN", "starting_structure": "a calculated one from the Alexandria database"}, "values": {"unscreened_plasma_energy_of_free_electrons_eV": 3.53, "least_unscreened_plasma_energy_over_polarisations_eV": 2.99, "polarisation_of_plasmon_and_onset": "along b", "lowest_plasmon_eV": 23.16, "interband_onset_eV": null, "reflectance_percent": {"450 nm": 54, "550 nm": 56, "633 nm": 60, "650 nm": 61}, "permittivity_at_633_nm": {"ε1": -1.0, "ε2": 28}, "interband_ε2": {"0.5 eV": 108, "0.75 eV": 75, "1 eV": 51, "1.25 eV": 41, "1.5 eV": 36, "2 eV": 27, "3 eV": 23, "5 eV": 12}, "plasmonic_quality_−ε1/ε2_at_633_nm": 0.04, "colour_CIELAB": {"L*": 80, "a*": 2, "b*": 2, "C*": 3}, "sunlight_absorbed_by_an_opaque_piece_percent": 37, "daylight_through_a_10_nm_film_percent": 18, "width_of_hyperbolic_range_eV": 0.0, "absorption_of_a_small_sphere_in_water_um2_per_um3": {"400 to 700 nm": 11, "700 to 1350 nm": 3.8}, "mean_interband_ε2_from_800_to_2500_nm": 58}, "ground_state": {"method": "r²SCAN", "program": "dft", "energy_above_hull_meV_per_atom": 45, "magnetic_order": "none"}, "notes_on_the_results": {"notes": ["The DFT code found the electrons' ground state again for the spectrum, with its own PAW datasets, at the structure that an earlier build had relaxed. The spectrum's ε₁ includes, at each photon energy, the part from the empty bands above those that are summed, and from the atoms' cores where their datasets allow that.", "The free electrons' plasma energy is 3.53 eV (3.0 along a, 3.8 along b and 3.8 along c). The plasmon is given for light polarised along b, where the crystal conducts best. That polarisation's ε₁ first rises through zero at 1.17 eV, but with an ε₂ of 32 that is too damped to count as a plasmon. The lowest zero that is sharp, or has little loss, is the plasmon at 23.16 eV.", "For light polarised along b, the ε₂ of the transitions between bands is already over 1 at 0.3 eV, the lowest energy that is looked at, so no onset is given. A clear window, in which it stays under 1 just above the plasmon, is looked for only where the plasmon lies under 5 eV.", "At 633 nm, by axis, ε is −7.7 + 24i along a, 0.27 + 33i along b and 4.4 + 27i along c. Depending on the polarisation, it reflects 63% along a, 61% along b and 56% along c, a contrast of 7 points.", "The absorption of a small sphere of it in water has no strong, clear peak between 0.5 and 5 eV, but rises to 43 μm² per μm³ by 5 eV. The sphere's plasmon needs ε₁ near −3.5 and a small ε₂.", "From 1.12 eV to 2.62 eV, ε₁ is negative for one polarisation and positive for another, and that is the widest of several such stretches. But to count as hyperbolic it has to be larger in size than ε₂ in both, and no such range is 0.05 eV wide. Within that stretch it comes nearest at 2.14 eV, where ε is −4.5 + 20i along a, −2.9 + 26i along b and 5.8 + 26i along c.", "The remaining notes are on the crystal's structure and ground state.", "Another structure of this formula, one built by analogy with a form of Tc₂N, in space group P6_3/mmc, lies 26 meV per atom below the crystal."]}, "run_times": {"this_property": ["r²SCAN single point with independent-particle optics (12 atoms, 420 k-points, 90 empty bands, k·p interpolation between 210 of the k-points): 55 s on 16 vCPUs (Intel Xeon)."]}}